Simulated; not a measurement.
{"material": "amorphous Hf₈₃Ta₁₂Si₅ oxide", "family": "amorphous high-κ oxides", "design": {"base": "Hf", "second": "Ta", "second_percent": 12, "third": "Si", "third_percent": 5, "fourth": null, "fourth_percent": 0, "nitrogen": 0}, "nominal_atomic_percent": {"Hf": 27.12, "O": 67.32, "Si": 1.63, "Ta": 3.92}, "method": "One cell of this glass, which learned potentials quenched from the melt and DFT then relaxed. One cell's values scatter about the glass's. Springs kept the hot anions from pairing. So fast a quench leaves more disorder than a real glass has, and the composition may really crystallise or unmix. VASP then calculated the cells in r²SCAN+rVV10 at one k-point, without spin. A cell counts as relaxed if no force is over 0.15 eV/Å. A learned potential proposes how the ions follow a strain or a field, and directions in which it slides are pinned. That can leave one cell's modulus a fifth too high. The moduli are Voigt's averages, an upper bound. Neighbours are counted within 1.32 times the cation's usual distance to its three nearest anions, and their means are over the cations. The mean bond length averages each kind of bond's median. The formation energy is from the elements' crystals and molecules, whose runs had their own cutoff and k-meshes, with no correction. The electrons' responses are plain r²SCAN's. The spectrum is of independent electrons on a finer mesh, with the empty bands raised by HSE06's shift. Tauc's line is fitted where α is 30,000 to 200,000 per cm, and no gap is given where it ends well below the cells' lowest transitions. The index is at 633 nm, from ε∞ in a finite field, with that spectrum's dispersion.", "check_against_measurements": {"summary": "Against measurements on dense films and bulk glasses of oxides and oxynitrides, this method's mean error, and its root-mean-square error in a change, were: density 1% low and 5% (45 cases); Young's modulus 18% low and 21% (29 cases); index 1% high and 3% (34 cases); dielectric constant κ 3% low and 37% (76 cases); Tauc gap 13% low and 23% (31 cases, and 1 with no value). Over amorphous materials of all sorts, they were 1% high and 2% for 50 bond lengths, and 1% high and 13% for 53 coordination numbers. No formation energy or thermal conductivity was compared.", "properties": {"density": {"bar": "met", "least_change_taken_as_resolved": "12%"}, "Young's modulus": {"bar": "missed, with an error in a change of 21% (23% among films), against a bar of 11% and 64% for predicting no change", "least_change_taken_as_resolved": "26%"}, "refractive index": {"bar": "missed, with an error in a change of 4.1% among films, against a bar of 3.5% and 19% for predicting no change", "least_change_taken_as_resolved": "7%"}, "dielectric constant κ": {"bar": "missed, with an error in a change of 37% (45% among films), against a bar of 15% and 90% for predicting no change", "least_change_taken_as_resolved": "57%"}, "Tauc gap": {"bar": "missed, with an error in a change of 23%, against a bar of 9% and 39% for predicting no change", "least_change_taken_as_resolved": "26%"}, "mean bond length": {"bar": "missed, with an error in a change of 2.7% among films, against a bar of 2% and 22% for predicting no change", "least_change_taken_as_resolved": "4%"}, "mean coordination number": {"bar": "missed, with an error in a change of 13% (15% among films), against a bar of 10% and 69% for predicting no change", "least_change_taken_as_resolved": "17%"}}}, "atoms_in_the_cell": {"Hf": 27, "O": 68, "Si": 2, "Ta": 4}, "density_g_per_cm3": 8.916, "youngs_modulus_gpa": 141.447, "mean_coordination": 6.152, "mean_bond_length_angstrom": 2.08, "formation_energy_ev_per_atom": -3.594, "bulk_modulus_gpa": 95.177, "shear_modulus_gpa": 56.475, "failures": [], "structure_from_the_learned_potential": {"cubic_cell_side_angstrom": 10.82, "positions_angstrom": {"Hf": [[10.091, 10.006, 7.249], [7.25, 4.299, 8.226], [3.41, 8.002, 4.497], [6.784, 6.749, 5.379], [3.613, 0.01, 2.021], [0.331, 1.075, 1.836], [8.79, 5.821, 2.913], [0.198, 7.215, 4.714], [2.121, 2.379, 9.956], [9.724, 8.231, 1.086], [3.445, 2.443, 4.22], [4.902, 3.94, 1.279], [5.652, 9.192, 7.517], [1.641, 9.571, 10.43], [1.014, 4.143, 2.607], [8.635, 7.234, 8.529], [6.603, 3.649, 4.157], [10.459, 4.971, 10.47], [1.759, 3.868, 6.446], [2.813, 0.179, 7.053], [5.309, 1.707, 9.579], [5.153, 6.524, 9.773], [5.977, 7.458, 2.111], [8.053, 2.981, 0.459], [9.569, 4.545, 5.74], [6.202, 10.442, 4.197], [6.218, 10.062, 0.261]], "O": [[8.074, 10.238, 3.632], [1.046, 10.462, 6.695], [3.072, 9.655, 3.541], [6.845, 1.797, 4.899], [8.372, 3.155, 6.762], [0.846, 3.395, 0.304], [9.587, 6.948, 10.345], [7.157, 7.862, 7.063], [10.57, 10.062, 0.6], [5.881, 8.089, 0.098], [2.042, 3.872, 4.299], [8.506, 4.035, 4.027], [4.996, 0.906, 0.645], [3.276, 6.567, 10.621], [1.998, 8.548, 8.707], [5.673, 10.419, 9.083], [4.729, 3.706, 3.32], [5.7, 9.664, 2.203], [8.791, 5.516, 7.458], [2.366, 1.621, 2.669], [5.831, 8.355, 4.355], [8.794, 0.755, 8.148], [9.078, 4.606, 1.257], [6.343, 3.468, 10.194], [10.08, 7.589, 2.907], [2.798, 5.647, 7.337], [10.001, 9.031, 5.241], [5.553, 5.711, 0.937], [8.795, 6.554, 4.968], [8.881, 3.867, 9.6], [0.039, 3.136, 5.943], [4.646, 6.561, 5.76], [6.32, 2.2, 7.844], [1.866, 0.715, 0.391], [3.888, 3.103, 10.467], [2.714, 1.73, 5.923], [3.963, 3.88, 6.012], [4.108, 9.675, 6.28], [10.427, 7.902, 7.536], [3.404, 1.025, 8.811], [0.107, 10.66, 9.118], [7.958, 7.307, 1.733], [0.649, 5.744, 1.32], [6.581, 4.802, 5.938], [7.134, 6.102, 9.302], [0.741, 5.845, 9.021], [8.697, 9.261, 8.873], [9.282, 0.493, 5.698], [0.493, 5.706, 6.24], [4.009, 7.237, 2.569], [10.631, 10.692, 3.294], [1.58, 3.075, 8.258], [10.628, 5.273, 3.831], [3.391, 9.48, 0.55], [1.871, 7.853, 5.897], [6.696, 10.513, 6.244], [7.341, 1.047, 10.377], [1.117, 8.054, 0.799], [1.834, 7.06, 3.504], [4.658, 7.797, 8.41], [6.686, 5.887, 3.448], [9.604, 1.558, 0.46], [4.752, 0.906, 3.601], [10.599, 2.655, 2.748], [8.206, 9.674, 0.524], [2.926, 4.775, 1.775], [6.751, 3.202, 2.007], [5.184, 5.054, 8.135]], "Si": [[4.317, 5.276, 6.75], [9.51, 10.329, 4.374]], "Ta": [[7.694, 1.404, 6.683], [9.165, 0.039, 10.061], [1.391, 7.047, 7.734], [2.44, 6.674, 1.449]]}}, "structure_relaxed_by_dft": {"cubic_cell_side_angstrom": 10.759, "positions_angstrom": {"Hf": [[10.035, 9.978, 7.193], [7.216, 4.267, 8.188], [3.407, 7.96, 4.451], [6.775, 6.736, 5.346], [3.549, 0.061, 1.979], [0.309, 1.094, 1.848], [8.758, 5.767, 2.88], [0.185, 7.181, 4.685], [2.063, 2.323, 9.906], [9.678, 8.186, 1.055], [3.417, 2.407, 4.276], [4.845, 3.874, 1.278], [5.612, 9.131, 7.471], [1.676, 9.545, 10.331], [1.02, 4.078, 2.617], [8.62, 7.18, 8.475], [6.542, 3.653, 4.138], [10.429, 4.909, 10.395], [1.767, 3.854, 6.45], [2.722, 0.039, 7.056], [5.226, 1.702, 9.509], [5.129, 6.465, 9.732], [5.956, 7.401, 2.092], [7.99, 2.955, 0.47], [9.542, 4.5, 5.71], [6.127, 10.396, 4.155], [6.162, 10.013, 0.266]], "O": [[7.998, 10.208, 3.578], [0.974, 10.447, 6.46], [3.039, 9.602, 3.474], [6.758, 1.778, 4.859], [8.313, 3.137, 6.704], [0.83, 3.315, 0.393], [9.537, 6.861, 10.293], [7.148, 7.83, 7.04], [10.522, 10.011, 0.539], [5.867, 8.037, 0.082], [2.032, 3.848, 4.323], [8.451, 4.012, 4.016], [4.972, 0.961, 0.662], [3.252, 6.526, 10.541], [2.061, 8.673, 8.518], [5.599, 10.369, 9.021], [4.675, 3.666, 3.316], [5.662, 9.617, 2.188], [8.785, 5.468, 7.427], [2.308, 1.69, 2.681], [5.817, 8.299, 4.311], [8.731, 0.742, 8.096], [9.047, 4.563, 1.24], [6.278, 3.439, 10.155], [10.038, 7.544, 2.874], [2.824, 5.628, 7.282], [9.868, 8.966, 5.214], [5.525, 5.65, 0.944], [8.769, 6.51, 4.944], [8.842, 3.815, 9.546], [0.062, 3.086, 5.946], [4.638, 6.537, 5.713], [6.266, 2.189, 7.802], [1.889, 0.678, 0.48], [3.811, 3.09, 10.383], [2.758, 1.685, 6.019], [3.977, 3.833, 5.976], [4.089, 9.594, 6.192], [10.408, 7.88, 7.485], [3.289, 0.957, 8.806], [0.18, 10.706, 9.028], [7.926, 7.254, 1.715], [0.646, 5.692, 1.307], [6.513, 4.804, 5.953], [7.113, 6.063, 9.249], [0.788, 5.892, 9.007], [8.709, 9.2, 8.863], [9.205, 0.516, 5.642], [0.52, 5.68, 6.232], [3.996, 7.188, 2.545], [10.572, 10.591, 3.263], [1.489, 3.172, 8.297], [10.582, 5.237, 3.823], [3.443, 9.448, 0.484], [1.869, 7.834, 5.837], [6.656, 10.43, 6.197], [7.29, 1.037, 10.309], [1.125, 8.018, 0.747], [1.822, 7.013, 3.468], [4.633, 7.714, 8.335], [6.656, 5.84, 3.436], [9.538, 1.561, 0.485], [4.684, 0.91, 3.56], [10.485, 2.635, 2.806], [8.153, 9.634, 0.539], [2.918, 4.731, 1.762], [6.718, 3.189, 2.03], [5.158, 4.99, 8.119]], "Si": [[4.353, 5.236, 6.7], [9.427, 10.271, 4.332]], "Ta": [[7.62, 1.391, 6.622], [9.11, 0.059, 10.002], [1.443, 7.039, 7.672], [2.415, 6.632, 1.444]]}}, "run_times": ["melt and quench on the learned potential PET-MAD-S 1.6 (with VASP's single points, to correct its pressure), 6 runs (98 to 101 atoms): 3,512 to 8,797 s each on 4 vCPUs (AMD EPYC, Intel Xeon).", "r²SCAN+rVV10 relaxation in VASP, 6 runs (98 to 101 atoms): 225 to 745 s each on 16 vCPUs (AMD EPYC, Intel Xeon).", "r²SCAN response to a field in VASP, 4 runs (98 to 101 atoms): 1,013 to 1,653 s each on 16 vCPUs (AMD EPYC, Intel Xeon).", "r²SCAN+rVV10 force constants in VASP, 4 runs (98 to 101 atoms): 593 to 1,006 s each on 16 vCPUs (AMD EPYC, Intel Xeon).", "r²SCAN+rVV10 elastic constants in VASP, 6 runs (98 to 101 atoms): 734 to 1,589 s each on 16 vCPUs (AMD EPYC, Intel Xeon).", "HSE06 levels in VASP, 4 runs (98 to 101 atoms): 159 to 327 s each on 16 vCPUs (AMD EPYC, Intel Xeon).", "r²SCAN optical spectrum in VASP, 4 runs (98 to 101 atoms): 539 to 840 s each on 16 vCPUs (AMD EPYC)."]}